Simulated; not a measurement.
{"formula": "Ba6Bi3As", "space_group": "P2_1/c", "property": "lattice thermal conductivity", "of": {"temperature_K": 300}, "method": {"name": "harmonic phonons by finite displacements in r²SCAN+rVV10", "program": "Our DFT code for the forces and phonopy 4.13 for the interpolation, with our own scripts for the force constants and sums", "known_error": "In our tests of r²SCAN, 11 of 136 crystals with a measured structure had an imaginary mode, and in 7 crystals whose lowest mode was at 20i to 73i cm⁻¹, VASP's lay within 9 cm⁻¹ of it."}, "notes": ["Wavevectors q are in the reciprocal axes of the conventional cell.", "The vibrations are calculated without spin–orbit coupling, which can shift them with such heavy atoms.", "The remaining notes are on the crystal's structure and ground state.", "The ground state's two gaps alone don't show whether spin–orbit coupling has inverted the bands.", "Without spin–orbit coupling, the gap in r²SCAN+rVV10 of a compound of Pb, Bi or Po can be far wider than the real one, as it is in PbTe and Bi₂Te₃.", "With spin–orbit coupling a gap in r²SCAN+rVV10 is usually too narrow, unless the bands are inverted, so it needn't be nearer the real one than the gap without."], "structure": {"cell": {"a": 8.513, "b": 9.192, "c": 14.72, "beta": 125.18}, "sites": [["Ba", "4e", 0.1255, 0.1798, 0.4328], ["Ba", "4e", 0.2545, 0.6956, 0.4286], ["Ba", "4e", 0.4047, 0.0732, 0.2588], ["Bi", "2a", 0, 0, 0], ["Bi", "4e", 0.2207, 0.0816, 0.749], ["As", "2d", 0.5, 0, 0.5]], "relaxed_in": "r²SCAN+rVV10", "starting_structure": "a calculated one from the Alexandria database"}, "values": {"conductivity_W_per_m_K": null}, "ground_state": {"method": "r²SCAN+rVV10", "program": "our DFT code", "energy_above_hull_meV_per_atom": 62, "magnetic_order": "none"}, "notes_on_the_results": {"notes": ["No conductivity was calculated, since the Boltzmann equation needs every phonon to be real.", "There are imaginary modes at 1 of the 8 wavevectors that were calculated. The lowest calculated mode is 12i cm⁻¹ at q = (1/2, 0, 0). It has 52% of its kinetic energy on Ba and 48% on Bi. So the crystal would probably distort at 0 K, unless zero-point motion prevents it. Heat can make such a structure stable, which harmonic phonons can't show."]}, "run_times": {"this_property": ["Our DFT code, r²SCAN+rVV10 single point, 146 runs: from 25 s (20 atoms, 64 k-points) to 8.4 min (40 atoms, 32 k-points) on 16 vCPUs, summing to 6.1 h.", "Our DFT code, r²SCAN DFPT permittivity and Born charges with their ground state (20 atoms, 24 k-points, 120-point k-mesh for the density and further k-points of its own for the field's response): 8.3 min on 16 vCPUs (Intel Xeon).", "phonopy, phonon spectrum and thermal properties from given force constants (20 atoms): 3 s on 4 vCPUs (AMD EPYC).", "phonopy, phonon density of states from given force constants (20 atoms): 1 s on 4 vCPUs (AMD EPYC).", "Together these used 100 vCPU-hours."]}}